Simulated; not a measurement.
{"subject": "Diffusion of one Y adatom on Al(100)", "series": ["Adatoms on Al(100), in which the adatom changes", "Y adatoms on metals' fcc (100) faces, in which the substrate's metal changes"], "substrate": "The cell has Al₈₀ and one adatom, in 11.28 × 11.28 Å at 90°, and is 23.5 Å high. It was cut from the fcc crystal (a = 3.990 Å in r²SCAN+rVV10), with close-packed rows along x, and its lowest 32 atoms are held. The clean slab was relaxed in each semilocal method, also from one random shake, which found nothing lower by over 0.02 eV. No other reconstruction was tried, whatever the real face does.", "method": {"r²SCAN+rVV10": "Plane-wave PAW in the DFT code, with a cutoff of 450 eV (the middle of a smooth one), 3 × 3 k-points centred on Γ, Gaussian smearing of 0.15 eV extrapolated to zero, and a dipole correction. Sites and saddles were run without spin, unless a test of each found a lower magnetic state. Each site and saddle is converged to 0.03 eV/Å on DFT's own forces, and each saddle's DFT curvature along its path is negative or nearly zero, unless a doubt says otherwise. Forces had an SCF tolerance of 1e-6 eV an atom, which is looser than the default. Each energy had the default, and the program's search for lower electronic states.", "PBEsol": "Converged in the same way at its own lattice constant (+0.6%), with a cutoff of 420 eV. Its points began at r²SCAN+rVV10's, and it had no search of its own for other sites or paths.", "RPBE": "Converged in the same way at its own lattice constant (+1.9%), with a cutoff of 420 eV. Its points began at r²SCAN+rVV10's, and it had no search of its own for other sites or paths.", "search": "The learned potential PET-MAD-S v1.6.0, corrected to this case's 18 r²SCAN+rVV10 points, proposed the structures. From 4 unlike places it found 1 site and traced 1 path between sites, and 2 exchanges with one surface atom, of which DFT followed the lowest if it came within about 0.6 eV of the hops. Every energy here is DFT's, but which sites a saddle joins, and the stability of each point in other directions, rest on that corrected potential.", "left_out": "The energies have no zero-point or thermal part, and no spin–orbit coupling. The cell is neutral, and the surface has no defects but those named."}, "known_errors": ["Against 87 measured barriers on flat faces, mostly of metals, r²SCAN+rVV10's median error is 26% (0.08 eV), more often too high than too low, which misses our mark of 20%. Between cases that share an adatom or a substrate and differ by over 0.1 eV, it has the right order in 169 of 186 pairs, with a mean error of 47% of the mean difference. The measurements have errors too, and those of different laboratories sometimes differ severalfold. On the 67 that all three have, the median errors are 25% in r²SCAN+rVV10, 26% in PBEsol and 19% in RPBE.", "Against 26 measured adsorption energies of metal atoms, nearly all on metals, r²SCAN+rVV10's median error is 26% (0.53 eV; always guessing the measured median gives 15%), and it binds too strongly in 21. That misses our mark of 10%.", "A harder search from other starts, begun on another potential, was made for 24 random cases of this sort. It changed none of 31 barriers by over 0.03 eV, and 2 more had a value in only one of the searches. Rearranged structures are only met by chance, and it met one over 0.1 eV below the usual search's lowest in 1 of those cases. In one its lowest site was 1.6 eV (20%) higher.", "In 15 random cases on flat metals, two more layers with a finer k-mesh and more vacuum changed barriers by a mean of 0.01 eV (2% of their mean size) and at most 0.03 eV, and adsorption energies by a mean of 0.04 eV (1% or less of their mean size) and at most 0.14 eV. In 1 case the larger cell gave no barrier. In one more the two cells' lowest sites were unlike structures, 2.8 eV apart.", "In 11 random cases on flat metals, a wider cell changed barriers by a mean of 0.01 eV (3% of their mean size) and at most 0.07 eV, and adsorption energies by a mean of 0.04 eV (1% of their mean size) and at most 0.11 eV. In one more the two cells' lowest sites were unlike structures, 1.1 eV apart."], "meanings": "An adsorption energy is from the clean slab and the free atom, and is negative where the atom binds. A barrier for hopping is the highest saddle on the lowest route that was found from the adatom's lowest site to a copy of it, less that site's energy. A structure counts as rearranged, and not as a site, if an atom of the slab has left its place, or if the adatom lies over 2 Å below where it would touch the slab from above (by covalent radii). In an exchange the adatom takes a surface atom's place, and that atom becomes the adatom. Its barrier also counts from the lowest site.", "energies_eV": {"barrier for hopping, in the easiest direction": {"r²SCAN+rVV10": 0.453, "PBEsol": 0.44, "RPBE": 0.433}, "barrier for exchange with a surface atom": {"r²SCAN+rVV10": 0.392, "PBEsol": 0.311, "RPBE": 0.258}, "adsorption energy": {"r²SCAN+rVV10": -3.943, "PBEsol": -4.263, "RPBE": -3.594}, "energy after an exchange, from the adatom's lowest site": {"r²SCAN+rVV10": -1.126}}, "agreement_between_methods": ["The barrier for hopping spans 0.020 eV among these 3 methods, or 5% of their mean size.", "The adsorption energy spans 0.669 eV among these 3 methods, or 17% of their mean size.", "Of the easiest hop and exchange, exchange is lower in r²SCAN+rVV10, PBEsol and RPBE.", "They agree on the sign of each energy that more than one of them gives."], "rates_per_second": {"about": "At 25, 100, 250 and 400 °C, for crossing one copy of that saddle from the site that its barrier counts from, by transition-state theory with no tunnelling or recrossing. Every method takes r²SCAN+rVV10's prefactors, which treat the adatom alone, on a held slab, as a quantum harmonic oscillator. The prefactors haven't been checked against measurements, and an error of 0.1 eV in a barrier changes a rate 49-fold at 25 °C and 5.6-fold at 400 °C.", "hopping, in the easiest direction": {"prefactor": "2.5e12, 2.5e12, 2.5e12, 2.5e12 (from vibrations of 2.9, 2.9 and 4.7 THz at the site, and 3.2 and 4.9 THz across the saddle)", "r²SCAN+rVV10": "5.5e4, 1.9e6, 1.1e8, 1.0e9", "PBEsol": "9.2e4, 2.9e6, 1.4e8, 1.3e9", "RPBE": "1.2e5, 3.5e6, 1.7e8, 1.4e9", "fastest_over_slowest": "2.2, 1.9, 1.6, 1.4"}, "exchange with a surface atom": {"prefactor": "2.5e12, 2.5e12, 2.5e12, 2.5e12 (assumed to be that for hopping in the easiest direction, so these rates may be tenfold off or more)", "r²SCAN+rVV10": "5.9e5, 1.3e7, 4.2e8, 2.9e9", "PBEsol": "1.4e7, 1.6e8, 2.5e9, 1.2e10", "RPBE": "1.1e8, 8.2e8, 8.2e9, 2.9e10", "fastest_over_slowest": "1.8e2, 65, 20, 10"}}, "routes_in_r²SCAN+rVV10": {"barrier for hopping, in the easiest direction": "Routes of this height span the whole plane. On the corrected potential one of them has 1 move, of 2.8 Å, and advances by (-2.8, 0.0) Å.", "barrier for exchange with a surface atom": "On the corrected potential the Al atom that is pushed out ends 4.4 Å from where the adatom was."}, "sites_and_saddles_in_r²SCAN+rVV10": {"lowest site": {"place": "a fourfold hollow", "nearest_neighbours_A": "4 Al at 2.91", "height_over_the_clean_slab's_outermost_atom_A": 2.0, "most_displaced_atom_of_the_slab": "Al, by 0.10 Å", "adatom's_Hirshfeld_moment_muB": 0.0, "change_in_the_work_function_eV": -1.23, "atoms_around_the_adatom_A": "Y 0.00 0.00 0.00; Al -1.48 -1.48 -2.02; Al -1.48 1.48 -2.03; Al 1.48 -1.48 -2.02; Al 1.48 1.48 -2.02; Al 0.00 0.00 -3.98"}, "saddle of the hop": {"energy_over_the_lowest_site_eV": 0.453, "place": "a bridge", "nearest_neighbours_A": "2 Al at 2.75", "height_over_the_clean_slab's_outermost_atom_A": 1.92, "most_displaced_atom_of_the_slab": "Al, by 0.37 Å", "adatom's_Hirshfeld_moment_muB": 0.0, "change_in_the_work_function_eV": -1.14, "adatom's_rough_share_of_the_motion_along_the_path": 0.96, "atoms_around_the_adatom_A": "Y 0.00 0.00 0.00; Al 0.00 1.65 -2.20; Al 0.00 -1.65 -2.20; Al 2.72 -1.39 -1.79; Al 2.72 1.40 -1.79; Al -2.73 1.40 -1.79; Al -2.73 -1.39 -1.79"}, "saddle of the exchange": {"energy_over_the_lowest_site_eV": 0.392, "nearest_neighbours_A": "2 Al at 2.87, 1 Al at 2.95, 1 Al at 3.02", "height_over_the_clean_slab's_outermost_atom_A": 1.72, "most_displaced_atom_of_the_slab": "Al, by 1.45 Å, with its neighbours 2 Al at 2.53, 1 Al at 2.78, 1 Al at 2.83, 1 Y at 2.95 Å", "adatom's_Hirshfeld_moment_muB": 0.0, "change_in_the_work_function_eV": -1.0, "adatom's_rough_share_of_the_motion_along_the_path": 0.18, "atoms_around_the_adatom_A": "Y 0.00 0.00 0.00; Al 1.90 -1.18 -1.80; Al -1.18 1.90 -1.80; Al -1.97 -1.97 -0.99; Al 1.78 1.78 -1.68; Al 0.30 0.30 -3.60"}, "end of the exchange": {"energy_over_the_lowest_site_eV": -1.126, "nearest_neighbours_A": "3 Al at 2.98, 2 Al at 3.09, 1 Al at 3.12, 2 Al at 3.19, 1 Al at 3.29", "height_over_the_clean_slab's_outermost_atom_A": 0.52, "most_displaced_atom_of_the_slab": "Al, by 3.04 Å, with its neighbours 1 Al at 2.57, 2 Al at 2.70, 1 Y at 2.98 Å", "place": "in the place of the atom that it pushed out", "adatom's_Hirshfeld_moment_muB": 0.0, "change_in_the_work_function_eV": -0.13, "atoms_around_the_adatom_A": "Y 0.00 0.00 0.00; Al 2.92 -0.19 -0.54; Al -0.20 2.92 -0.54; Al -1.90 -1.90 1.29; Al -0.23 -3.04 -0.48; Al -3.04 -0.22 -0.48; Al 1.25 1.25 -2.57; Al 1.22 -1.54 -2.51; Al -1.55 1.22 -2.51; Al -1.58 -1.57 -2.42; Al 2.57 2.58 -0.49; Al 2.55 -2.97 -0.50; Al -2.98 2.56 -0.50"}}, "clean_surface": {"work_function_eV": {"r²SCAN+rVV10": 4.42, "PBEsol": 4.35, "RPBE": 4.24}}, "free_atom": {"moment_muB": {"r²SCAN+rVV10": 1.0, "PBEsol": 1.0, "RPBE": 1.0}}, "run_times": ["r²SCAN+rVV10 relaxation of a bulk metal in the DFT code (1 atoms): 7 s on 8 vCPUs (AMD EPYC).", "r²SCAN+rVV10 relaxation of a clean slab (80 atoms): 103 s on 16 vCPUs (AMD EPYC).", "search for sites and paths on the learned potential PET-MAD-S v1.6.0 (81 atoms): 213 s on 8 vCPUs (AMD EPYC).", "r²SCAN+rVV10 single points that steer the search in the DFT code, 5 runs (81 atoms): 10 to 17 s each on one H100.", "search for sites and paths on the learned potential PET-MAD-S v1.6.0, corrected to the DFT points so far, 2 runs (81 atoms): 248 to 258 s each on 8 vCPUs (Intel Xeon).", "r²SCAN+rVV10 points that settle a minimum, and its search for lower states, in the DFT code, 2 runs (81 atoms): 33 to 58 s each on one H100.", "r²SCAN+rVV10 points that settle a saddle, and its search for lower states, in the DFT code, 2 runs (81 atoms): 32 to 33 s each on one H100.", "r²SCAN+rVV10 single point of a clean slab, with the search for lower states, in the DFT code (80 atoms): 111 s on 16 vCPUs (AMD EPYC).", "r²SCAN+rVV10 states of a free atom in the DFT code (1 atoms): 132 s on 8 vCPUs (Intel Xeon).", "r²SCAN+rVV10 single points for the adatom's vibrations in the DFT code, 2 runs (81 atoms): 16 to 20 s each on one H100.", "PBEsol relaxation of a bulk metal in the DFT code (1 atoms): 5 s on 8 vCPUs (AMD EPYC).", "PBEsol relaxation of a clean slab, 2 runs (80 atoms): 9 to 56 s each on 16 vCPUs (AMD EPYC).", "PBEsol single point of a clean slab, with the search for lower states, in the DFT code (80 atoms): 77 s on 16 vCPUs (AMD EPYC).", "PBEsol states of a free atom in the DFT code (1 atoms): 35 s on 8 vCPUs (Intel Xeon).", "PBEsol points that settle a minimum, and its search for lower states, in the DFT code (81 atoms): 34 s on one H100.", "PBEsol points that settle a saddle, and its search for lower states, in the DFT code, 2 runs (81 atoms): 24 to 36 s each on one H100.", "RPBE relaxation of a bulk metal in the DFT code (1 atoms): 6 s on 8 vCPUs (AMD EPYC).", "RPBE relaxation of a clean slab, 2 runs (80 atoms): 12 to 65 s each on 16 vCPUs (AMD EPYC).", "RPBE single point of a clean slab, with the search for lower states, in the DFT code (80 atoms): 87 s on 16 vCPUs (AMD EPYC).", "RPBE states of a free atom in the DFT code (1 atoms): 20 s on 8 vCPUs (AMD EPYC).", "RPBE points that settle a minimum, and its search for lower states, in the DFT code (81 atoms): 33 s on one H100.", "RPBE points that settle a saddle, and its search for lower states, in the DFT code, 2 runs (81 atoms): 32 to 46 s each on one H100."]}